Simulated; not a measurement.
{"formula": "Zr9Mo4Ni", "space_group": "P6_3/mmc", "property": "Bader charges", "method": {"name": "r²SCAN, with Bader's analysis of the density", "program": "our DFT code", "known_error": "In our tests on over 100 crystals, our DFT code's and VASP's mean charges of an element differed by 0.01 e in the median, and by about 0.3 e at most, in perchlorates, where our DFT code's match a calculation with all the electrons."}, "notes": ["Sites are numbered by element in the order of the structure's list, and are given only where an element's atoms differ by 0.05 e or more.", "A Bader charge is not an oxidation state: in a salt it's usually smaller, and in an alloy it also counts how the atoms share the space.", "Our own script averages the atoms' charges, and gives any maximum of the density on a bond between two like atoms of a non-metal or metalloid to those atoms.", "Electrons between the atoms, as in an electride, count as an atom's unless the density has a maximum there."], "structure": {"cell": {"a": 8.805, "c": 8.419}, "sites": [["Zr", "6h", 0.5424, 0.0848, 0.25], ["Zr", "12k", 0.1996, 0.3992, 0.0573], ["Mo", "2a", 0, 0, 0], ["Mo", "6h", 0.8901, 0.7802, 0.25], ["Ni", "2c", "1/3", "2/3", 0.25]], "relaxed_in": "r²SCAN", "starting_structure": "a calculated one from the Materials Project"}, "values": {"mean_charges_e": {"Zr": 0.83, "Mo": -1.31, "Ni": -2.2}, "charges_of_unlike_sites_e": {"Zr1": 0.57, "Zr2": 0.96, "Mo1": -0.67, "Mo2": -1.53}, "mean_basin_volumes_Å3": {"Zr": 18.7, "Mo": 22.9, "Ni": 22.6}}, "ground_state": {"method": "r²SCAN", "program": "our DFT code", "energy_above_hull_meV_per_atom": 0, "magnetic_order": "none"}, "run_times": {"this_property": ["Our DFT code, r²SCAN single point with Bader charges (28 atoms, 6×6×6 k-mesh): 46 s on 16 vCPUs (AMD EPYC)."]}}